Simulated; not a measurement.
{"property": "migration barrier of a dopant or an impurity", "host": "NiSi2", "host_structure": "fluorite-type", "guest": "B", "defect": "interstitial B", "definition": "The highest point of the lowest path that was found on which the guest can travel without end in at least one direction, counted from the defect's lowest form (a form is a relaxed local minimum). As for diffusion in equilibrium, the path needn't pass through that form, though a guest that starts there has to get out of it first. The guest may take a host atom's site while that atom stays beside it (within 3.3 Å for the lowest form, unless the path has a lower one, and about 4.7 Å on the way). It leaves out the energy to form the defect, and any trapping at others.", "method": "Plane-wave PAW DFT in our DFT code, on the host's r²SCAN lattice, with the supercell fixed and all atoms free. Forms were relaxed from many starts and joined by climbing-image elastic bands, in r²SCAN at 420 eV, in 96 sites with 2×2×2 k-points. In all it took 32 relaxations and 34 bands in r²SCAN. r²SCAN's barrier is from single points on the deciding structures, at 520 eV with 4×4×4 k-points. It has no spin polarisation. There is no zero-point, thermal, spin–orbit or added dispersion term.", "known_errors": "r²SCAN missed 13 measured barriers of H, C, N and O in elemental metals by 0.18 eV on average (at worst 0.60 too high). No compound was checked. The search can miss a lower form or path. A second one, with other random starts and twice the effort, moved 3 of 97 barriers by over 0.1 eV. VASP, on the same structures, came within 0.02 eV of 18 r²SCAN barriers of closed-shell defects in hosts with a gap, on average, and 0.11 at worst.", "migration_barrier_eV": {"r2SCAN": 0.12}, "r2SCAN_barrier_is_for_travel": "at least along [1 0 0], by a path that became the lowest only with the final single points", "directions": {"about": "These are r²SCAN's as relaxed, and those by extent count from form A. Directions and planes are in the conventional cell, and stand for their equivalents, which together may span more dimensions than one path does. All but the lowest had a lighter search, and so are upper bounds.", "r2SCAN_barriers_by_extent_of_travel_eV": {"in all three dimensions": 0.19}}, "path": {"about": "Structures and energies here are r²SCAN's as relaxed, before the final single points, and energies count from form A. A letter stands for all of a form's copies by symmetry, and a hop may be taken either way. Up to five of the lowest forms are listed, with those on the path. Other atoms than those named may lie well off their sites.", "forms": {"A": {"r2SCAN_energy_eV": 0.0, "is": "B 0.7 Å from a site of Ni, with a displaced Ni atom 1.9 Å from it. Nearest to the guest are 1 Ni at 1.89 Å and 4 Si at 2.06 Å."}, "B": {"r2SCAN_energy_eV": 0.04, "is": "B 0.9 Å from a site of Si. Nearest to the guest are 1 Ni at 1.81 Å, 1 Si at 1.83 Å and 3 Si at 2.20 to 2.21 Å."}, "C": {"r2SCAN_energy_eV": 0.11, "is": "B between the sites. Nearest to the guest are 1 Si at 1.84 Å, 3 Si at 2.21 to 2.22 Å and 3 Ni at 2.23 Å."}, "D": {"r2SCAN_energy_eV": 0.17, "is": "B between the sites. Nearest to the guest are 1 Ni at 1.85 Å, 2 Si at 1.93 to 1.94 Å and 2 Si at 2.14 to 2.16 Å."}, "E": {"r2SCAN_energy_eV": 0.48, "is": "B on a site of Ni, with a displaced Ni atom 3.2 Å from it. Nearest to the guest are 8 Si at 2.22 to 2.33 Å."}}, "hops": [{"hop": 1, "between": ["B", "A"], "largest_moves": "B by 1.1 Å and Ni by 0.9 Å", "r2SCAN_energies_along_it_eV": [0.04, 0.09, 0.12, 0.17, 0.13, 0.0]}, {"hop": 2, "between": ["B", "C"], "largest_moves": "B by 1.9 Å", "r2SCAN_energies_along_it_eV": [0.04, 0.12, 0.18, 0.25, 0.21, 0.17, 0.18, 0.18, 0.11], "is_the_highest": true}], "a_sequence_of_hops_that_repeats": [1, 2, 2, 1], "at_the_highest_saddle": "Nearest to the guest are 2 Si at 1.92 Å, 2 Ni at 2.09 to 2.23 Å and 2 Si at 2.24 Å."}, "r2SCAN_as_relaxed_by_sites_in_the_supercell_eV": {"96": 0.19}, "structures": {"about": "The cells are the host's r²SCAN ones. The atoms are those within 4.5 Å of the guest, in Å from it, as r²SCAN relaxed them. The saddle needn't lie beside the lowest form.", "space_group": "Fm-3m (225)", "conventional_cell_ang": [[5.386, 0.0, 0.0], [0.0, 5.386, 0.0], [0.0, 0.0, 5.386]], "supercell_ang": [[0.0, 0.0, 10.772], [10.772, 0.0, 0.0], [0.0, 10.772, 0.0]], "lowest_form": ["B 0.00 0.00 0.00", "Ni 0.00 -1.89 -0.01", "Si -1.37 0.71 1.37", "Si 1.37 0.71 1.37", "Si -1.37 0.71 -1.37", "Si 1.37 0.71 -1.37", "Si 1.50 -2.22 1.51", "Si -1.50 -2.22 1.51", "Si 1.51 -2.22 -1.51", "Si -1.51 -2.22 -1.51", "Ni -2.75 2.01 0.00", "Ni 0.00 2.01 -2.75", "Ni 0.00 2.01 2.75", "Ni 2.75 2.01 0.00", "Si -1.36 3.30 -1.36", "Si -1.36 3.30 1.36", "Si 1.37 3.30 1.36", "Si 1.36 3.30 -1.37", "Ni -2.70 -0.71 2.70", "Ni 2.70 -0.71 2.70", "Ni -2.70 -0.71 -2.70", "Ni 2.70 -0.71 -2.70", "Si -4.05 0.62 1.34", "Si -1.34 0.62 4.05", "Si 4.05 0.62 1.34", "Si 1.34 0.62 4.05", "Si -4.05 0.62 -1.34", "Si -1.34 0.62 -4.05", "Si 4.05 0.62 -1.34", "Si 1.34 0.62 -4.06", "Ni 2.77 -3.52 0.00", "Ni -2.77 -3.52 0.00", "Ni 0.00 -3.52 -2.77", "Ni 0.00 -3.52 2.77"], "highest_saddle": ["B 0.00 0.00 0.00", "Si 0.88 1.62 0.54", "Si 0.88 -1.62 0.54", "Ni -0.58 0.00 2.01", "Ni 2.06 0.00 -0.85", "Si -1.80 1.27 0.40", "Si -1.80 -1.27 0.40", "Si 0.75 1.37 -2.22", "Si 0.75 -1.37 -2.22", "Ni -0.55 2.82 -0.87", "Ni -0.55 -2.82 -0.87", "Si -1.89 1.36 -2.18", "Si -1.89 -1.36 -2.18", "Ni -3.29 0.00 -0.87", "Ni -0.57 0.00 -3.56", "Si 0.82 1.36 3.25", "Si 0.82 -1.36 3.25", "Si 3.49 1.33 0.51", "Si 3.49 -1.33 0.51", "Si -1.91 1.36 3.21", "Si -1.91 -1.36 3.21", "Ni 2.20 -2.74 1.91", "Ni 2.20 2.74 1.91", "Si 0.81 4.09 0.52", "Si 0.81 -4.10 0.52", "Si 3.44 1.34 -2.18", "Si 3.44 -1.34 -2.18"]}, "warnings_in_any_run_including_those_set_aside": {"cutoff_below_recommended": "The cutoff of 420 eV is below the recommended 500 eV.", "neb_end_point": "The last end point is at least 0.004 eV higher than another geometry on the same side of the energy maximum, so the barrier from this end point is underestimated."}, "run_times": ["a stretch of the search, which is many r²SCAN relaxations and elastic bands, in our DFT code, 4 runs (97 atoms): 701 to 7,003 s each on 16 vCPUs (AMD EPYC).", "r²SCAN single point, at the higher cutoff and on the finer mesh, in our DFT code, 6 runs (97 atoms): 204 to 250 s each on 16 vCPUs (AMD EPYC)."]}